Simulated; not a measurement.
{"formula": "ZrPt", "space_group": "Cmcm", "property": "thermal expansion", "method": {"name": "harmonic phonons by finite displacements in r²SCAN", "program": "Our DFT code for the forces and phonopy 4.13 for the interpolation, with our own scripts for the force constants and sums", "known_error": "In our tests of r²SCAN, 11 of 136 crystals with a measured structure had an imaginary mode, and in 7 crystals whose lowest mode was at 20i to 73i cm⁻¹, VASP's lay within 9 cm⁻¹ of it."}, "notes": ["The electrons are smeared by 0.15 eV, which weakens any anomaly that comes from the Fermi surface.", "In a metal an imaginary mode can depend on the functional: in our test on a compound without moments, one of about 70i cm⁻¹ in r²SCAN was a real 75 in PBEsol.", "The k-points can move a metal's low modes far: in our tests a denser mesh raised one by half in one metal, and made a large imaginary one real in another.", "Wavevectors q are in the reciprocal axes of the conventional cell.", "The values leave out spin–orbit coupling."], "values": {"mean_linear_expansion_at_300_K_1e-6_per_K": null}, "structure": {"cell": {"a": 3.441, "b": 10.397, "c": 4.28}, "sites": [["Zr", "4c", 0, 0.1411, 0.25], ["Pt", "4c", 0, 0.4077, 0.25]], "relaxed_in": "r²SCAN", "starting_structure": "a calculated one from the Materials Project"}, "ground_state": {"method": "r²SCAN", "program": "our DFT code", "energy_above_hull_meV_per_atom": 0, "magnetic_order": "none"}, "notes_on_the_results": {"notes": ["No expansion was calculated, since the quasi-harmonic approximation needs every phonon to be real.", "There are imaginary modes at 1 of the 6 wavevectors that were calculated. The lowest calculated mode is 18i cm⁻¹ at q = (1/2, 1/2, 1/2). It has 74% of its kinetic energy on Pt and 26% on Zr. Pt moves furthest. So the crystal, as calculated, would probably distort at 0 K, unless zero-point motion prevents it. Heat can make such a structure stable, which harmonic phonons can't show."]}, "run_times": {"this_property": ["Our DFT code, r²SCAN single point (4 atoms, 1,920 k-points): 22 s on 4 vCPUs (Intel Xeon).", "Our DFT code, r²SCAN single point, 24 runs: from 12 s (4 atoms, 1,920 k-points) to 89 s (8 atoms, 2,240 k-points) on 16 vCPUs, summing to 22 min.", "phonopy, phonon spectrum and thermal properties from given force constants (4 atoms): 1 s on 4 vCPUs (AMD EPYC).", "phonopy, phonon density of states from given force constants (4 atoms): 1 s on 4 vCPUs (AMD EPYC).", "Together these used 5.8 vCPU-hours."]}}